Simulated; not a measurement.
{"formula": "In2SeS", "space_group": "P3m1", "property": "spin–orbit splittings at the band edges", "method": {"name": "r²SCAN with spin–orbit coupling", "program": "dft", "known_error": "In our tests on 11 semiconductors with no atom heavier than tellurium, r²SCAN's split-off energies were typically 5% under the measured ones (in Carrier and Wei, arXiv:cond-mat/0403409), while its gaps are usually too narrow, and its spin splittings have had only one test against measurement (Sakano et al., arXiv:1205.3005)."}, "notes": ["The bands, and so the gap, were made self-consistent with spin–orbit coupling, with no atom moved."], "caution": "The crystal's structure or ground state is in some doubt; see the notes after the results.", "structure": {"cell": {"a": 4.01, "c": 9.244}, "sites": [["In", "1a", 0, 0, 0], ["In", "1b", "1/3", "2/3", 0.4262], ["Se", "1a", 0, 0, 0.5609], ["S", "1b", "1/3", "2/3", 0.1664]], "relaxed_in": "r²SCAN+rVV10", "starting_structure": "a calculated one from the Alexandria database"}, "values": {"r²SCAN_gap_without_the_coupling_eV": 0.79, "r²SCAN_gap_with_the_coupling_eV": 0.78, "valence_top_at": "K", "conduction_bottom_at": "A", "valence_spin_splitting_meV": 20, "conduction_spin_splitting_meV": 0, "conduction_spin_splitting_coefficient_α_eV_Å": 0.2}, "ground_state": {"method": "r²SCAN+rVV10", "program": "dft", "energy_above_hull_meV_per_atom": 159, "magnetic_order": "none"}, "notes_on_the_results": {"notes": ["Without the coupling, neither edge is a threefold level that lies clear of the other bands, so no split-off energy is given.", "Spins at the valence edge: the band's two branches lie 20 meV apart, with their spins along [0 0 1]. The edge is a valley away from the k-points at which time reversal makes them meet, so it has no linear coefficient.", "Spins at the conduction edge: the band's two branches lie within 1 meV of each other. Near A they part by 2αk, with a linear coefficient α of 0.20 eV Å across [0 0 1] and next to nothing along it. The spins circle round the point at right angles to k, in Rashba's pattern. Their component along any one axis makes up at most 50% of their squared length, with each direction of k weighted by its splitting squared. By the same measure, Rashba's pattern makes up 100%.", "The remaining notes are on the crystal's structure and ground state.", "At its size, the gap in r²SCAN+rVV10 is typically 20 to 40% too narrow, by our tests, and can be under half the real one."]}, "run_times": {"this_property": ["r²SCAN single point, 2 runs (4 atoms): 5 s (72 k-points) and 9 s (324 k-points) on 4 vCPUs (AMD EPYC).", "r²SCAN single point with band energies, 2 runs (4 atoms, 243 k-points): 9 s (bands at 18 k-points) and 15 s (bands at 111 k-points) on 4 vCPUs (AMD EPYC).", "r²SCAN+SOC single point with band energies (4 atoms, 144 k-points, with a search for the band edges over many further k-points): 7 s on 16 vCPUs (AMD EPYC).", "Together these used 4.4 vCPU-minutes."]}}